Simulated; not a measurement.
{"material": "amorphous Nb₀.₈Sn₀.₂O₁.₇₅N₀.₄₄ on 4H-SiC", "family": "amorphous insulators on GaN and silicon carbide", "design": {"channel": "4H-SiC", "host": "Nb", "guest": "Sn", "share": 0.2, "nitrogen": 0.2}, "what": "one periodic stack of amorphous Nb₀.₈Sn₀.₂O₁.₇₅N₀.₄₄ and 4H-SiC(0001), with two interfaces", "formula": "Nb24Sn6C120H24N16O60Si120", "method": "Quenched from the melt with the learned potential PET-MAD, and partly relaxed in r²SCAN with the channel's inner planes held. The barriers use this stack's line-up, HSE06 edges for the channel, and dielectric-dependent PBE0 edges for the vibrating glass. The channel is two mirrored halves, whose backs are capped with hydrogen and face each other across a gap.", "check_against_measurements": {"summary": "Barriers for holes were compared with 18 photoemission values from three groups, mostly of simple oxides on GaN. A change of insulator within one group's values was 0.63 eV off, against 1.03 eV for predicting no change, but among the metal oxides alone it was hardly better than predicting no change. Barriers for electrons failed the same check (1.6 eV off, no better than no change), and oxynitrides, the interface's own dipole and the other properties are unchecked.", "properties": {"barrier for holes": {"bar": "missed, with an error in a change of 0.63 eV, where 0.5 was allowed and predicting no change gives 1.03", "least_change_taken_as_resolved": "0.65 eV"}}, "failed": {"barrier for electrons": "an error in a change of 1.63 eV, against a bar of 0.50 and 1.60 for predicting no change"}}, "known_limit": "Against 12 measured cases on GaN and SiC, ten of this method's conduction edges were within about 0.8 eV, as often high as low. MgO's was about 3 eV too low, and that of an oxide of Al and Ti 1.5 eV too high. So a change in the barrier for electrons between insulators was no better than predicting none.", "caveats": ["By our own rule, a cell is partly crystallised if its cations' strongest Bragg peak is over half a perfect crystal's. Glassy ones have 0.15 to 0.4 of it, and some lie between.", "The hybrid's gaps of these glasses can miss those of real films by about 2 eV either way. Silica's is 9.9 eV against a measured 8.9 (Afanas'ev and Stesmans, 2000), and MgO's barriers on GaN are 2.3 eV for holes and 0.1 for electrons, against a measured 1.2 and 2.8 (Supardan and colleagues, 2019)."], "quench_ps": 13.8, "partly_crystallised": false, "strongest_bragg_peak_of_the_cations": 0.354, "barriers_ev": {"electrons": -1.295, "holes": 1.939}, "r2scan_gap_at_one_k_point_ev": 1.003, "largest_force_left_ev_angstrom": 0.384, "structure_from_learned_potential": {"lattice_angstrom": [[9.228, 5.328, 0.0], [-9.228, 5.328, 0.0], [0.0, 0.0, 45.441]], "sites_fractional": [["Si", 0.9986, 0.4976, 0.6039], ["Si", 0.1688, 0.8351, 0.6042], ["Si", 0.0003, 0.9996, 0.6024], ["Si", 0.164, 0.3306, 0.6029], ["Si", 0.3357, 0.6689, 0.6034], ["Si", 0.3326, 0.1678, 0.6026], ["Si", 0.4998, 0.5013, 0.6047], ["Si", 0.6658, 0.8337, 0.6024], ["Si", 0.4999, 0.0015, 0.6012], ["Si", 0.6647, 0.3333, 0.6043], ["Si", 0.8334, 0.6625, 0.6046], ["Si", 0.8305, 0.1663, 0.6037], ["C", 0.1673, 0.6667, 0.5903], ["C", 0.3325, 0.0013, 0.5887], ["C", 0.1661, 0.1657, 0.5884], ["C", 0.3326, 0.4994, 0.59], ["C", 0.5001, 0.8338, 0.5883], ["C", 0.4994, 0.3353, 0.5896], ["C", 0.6673, 0.6661, 0.59], ["C", 0.8327, 1.0, 0.5893], ["C", 0.6673, 0.169, 0.5888], ["C", 0.8323, 0.4984, 0.589], ["C", 0.999, 0.8315, 0.5901], ["C", 0.9985, 0.3318, 0.5891], ["Si", 0.1666, 0.6666, 0.5484], ["Si", 0.3328, 0.0002, 0.5476], ["Si", 0.1666, 0.1665, 0.5475], ["Si", 0.3333, 0.4998, 0.5482], ["Si", 0.4999, 0.8332, 0.5474], ["Si", 0.5002, 0.3341, 0.5481], ["Si", 0.6668, 0.666, 0.5482], ["Si", 0.8331, 0.0001, 0.5478], ["Si", 0.6674, 0.1679, 0.5478], ["Si", 0.8329, 0.4995, 0.5481], ["Si", 0.9996, 0.8325, 0.5483], ["Si", 0.9994, 0.3331, 0.548], ["C", 0.1667, 0.5, 0.5339], ["C", 0.3333, 0.8333, 0.5339], ["C", 0.1667, 1.0, 0.5339], ["C", 0.3333, 0.3333, 0.5339], ["C", 0.5, 0.6667, 0.5339], ["C", 0.5, 0.1667, 0.5339], ["C", 0.6667, 0.5, 0.5339], ["C", 0.8333, 0.8333, 0.5339], ["C", 0.6667, 1.0, 0.5339], ["C", 0.8333, 0.3333, 0.5339], ["C", 0.0, 0.6667, 0.5339], ["C", 0.0, 0.1667, 0.5339], ["Si", 0.1667, 0.5, 0.4923], ["Si", 0.3333, 0.8333, 0.4923], ["Si", 0.1667, 1.0, 0.4923], ["Si", 0.3333, 0.3333, 0.4923], ["Si", 0.5, 0.6667, 0.4923], ["Si", 0.5, 0.1667, 0.4923], ["Si", 0.6667, 0.5, 0.4923], ["Si", 0.8333, 0.8333, 0.4923], ["Si", 0.6667, 1.0, 0.4923], ["Si", 0.8333, 0.3333, 0.4923], ["Si", 0.0, 0.6667, 0.4923], ["Si", 0.0, 0.1667, 0.4923], ["C", 0.1667, 0.6667, 0.4784], ["C", 0.3333, 0.0, 0.4784], ["C", 0.1667, 0.1667, 0.4784], ["C", 0.3333, 0.5, 0.4784], ["C", 0.5, 0.8333, 0.4784], ["C", 0.5, 0.3333, 0.4784], ["C", 0.6667, 0.6667, 0.4784], ["C", 0.8333, 0.0, 0.4784], ["C", 0.6667, 0.1667, 0.4784], ["C", 0.8333, 0.5, 0.4784], ["C", 0.0, 0.8333, 0.4784], ["C", 0.0, 0.3333, 0.4784], ["Si", 0.1667, 0.6667, 0.4368], ["Si", 0.3333, 0.0, 0.4368], ["Si", 0.1667, 0.1667, 0.4368], ["Si", 0.3333, 0.5, 0.4368], ["Si", 0.5, 0.8333, 0.4368], ["Si", 0.5, 0.3333, 0.4368], ["Si", 0.6667, 0.6667, 0.4368], ["Si", 0.8333, 0.0, 0.4368], ["Si", 0.6667, 0.1667, 0.4368], ["Si", 0.8333, 0.5, 0.4368], ["Si", 0.0, 0.8333, 0.4368], ["Si", 0.0, 0.3333, 0.4368], ["C", 1.0, 0.5, 0.4231], ["C", 0.1667, 0.8333, 0.4231], ["C", 0.0, 0.0, 0.4231], ["C", 0.1667, 0.3333, 0.4231], ["C", 0.3333, 0.6667, 0.4231], ["C", 0.3333, 0.1667, 0.4231], ["C", 0.5, 0.5, 0.4231], ["C", 0.6667, 0.8333, 0.4231], ["C", 0.5, 1.0, 0.4231], ["C", 0.6667, 0.3333, 0.4231], ["C", 0.8333, 0.6667, 0.4231], ["C", 0.8333, 0.1667, 0.4231], ["Si", 1.0, 0.5, 0.3814], ["Si", 0.1667, 0.8333, 0.3814], ["Si", 0.0, 0.0, 0.3814], ["Si", 0.1667, 0.3333, 0.3814], ["Si", 0.3333, 0.6667, 0.3814], ["Si", 0.3333, 0.1667, 0.3814], ["Si", 0.5, 0.5, 0.3814], ["Si", 0.6667, 0.8333, 0.3814], ["Si", 0.5, 1.0, 0.3814], ["Si", 0.6667, 0.3333, 0.3814], ["Si", 0.8333, 0.6667, 0.3814], ["Si", 0.8333, 0.1667, 0.3814], ["C", 0.1667, 0.6667, 0.3676], ["C", 0.3333, 0.0, 0.3676], ["C", 0.1667, 0.1667, 0.3676], ["C", 0.3333, 0.5, 0.3676], ["C", 0.5, 0.8333, 0.3676], ["C", 0.5, 0.3333, 0.3676], ["C", 0.6667, 0.6667, 0.3676], ["C", 0.8333, 0.0, 0.3676], ["C", 0.6667, 0.1667, 0.3676], ["C", 0.8333, 0.5, 0.3676], ["C", 0.0, 0.8333, 0.3676], ["C", 0.0, 0.3333, 0.3676], ["H", 0.1667, 0.6667, 0.344], ["H", 0.3333, 0.0, 0.344], ["H", 0.1667, 0.1667, 0.344], ["H", 0.3333, 0.5, 0.344], ["H", 0.5, 0.8333, 0.344], ["H", 0.5, 0.3333, 0.344], ["H", 0.6667, 0.6667, 0.344], ["H", 0.8333, 0.0, 0.344], ["H", 0.6667, 0.1667, 0.344], ["H", 0.8333, 0.5, 0.344], ["H", 0.0, 0.8333, 0.344], ["H", 0.0, 0.3333, 0.344], ["Si", 0.0024, 0.5092, 0.9987], ["Si", 0.1706, 0.8369, 0.9993], ["Si", 0.0027, 0.0062, 0.9987], ["Si", 0.1688, 0.3364, 0.9995], ["Si", 0.3323, 0.6698, 0.9988], ["Si", 0.3337, 0.1694, 0.9995], ["Si", 0.501, 0.5065, 0.9992], ["Si", 0.67, 0.8356, 0.9994], ["Si", 0.5046, 0.0044, 0.9998], ["Si", 0.6704, 0.3369, 1.0], ["Si", 0.8322, 0.6688, 0.0004], ["Si", 0.8342, 0.1703, 0.9995], ["C", 0.1689, 0.6712, 0.014], ["C", 0.3359, 0.0039, 0.0133], ["C", 0.168, 0.1697, 0.0142], ["C", 0.3339, 0.504, 0.0135], ["C", 0.5009, 0.8348, 0.013], ["C", 0.5007, 0.3372, 0.0126], ["C", 0.667, 0.6687, 0.0145], ["C", 0.8359, 0.0038, 0.0134], ["C", 0.6686, 0.1699, 0.0146], ["C", 0.8355, 0.5043, 0.0144], ["C", 0.002, 0.8374, 0.0125], ["C", 0.002, 0.339, 0.0125], ["Si", 0.167, 0.6673, 0.0551], ["Si", 0.3338, 0.0007, 0.055], ["Si", 0.1667, 0.1671, 0.0552], ["Si", 0.3334, 0.5008, 0.055], ["Si", 0.5, 0.8333, 0.0548], ["Si", 0.5, 0.3341, 0.0547], ["Si", 0.6665, 0.6667, 0.0554], ["Si", 0.8339, 0.0006, 0.0549], ["Si", 0.667, 0.1672, 0.0554], ["Si", 0.8339, 0.5006, 0.0553], ["Si", 0.0004, 0.8342, 0.0547], ["Si", 0.0003, 0.3345, 0.0546], ["C", 0.1667, 0.5, 0.0691], ["C", 0.3333, 0.8333, 0.0691], ["C", 0.1667, 1.0, 0.0691], ["C", 0.3333, 0.3333, 0.0691], ["C", 0.5, 0.6667, 0.0691], ["C", 0.5, 0.1667, 0.0691], ["C", 0.6667, 0.5, 0.0691], ["C", 0.8333, 0.8333, 0.0691], ["C", 0.6667, 1.0, 0.0691], ["C", 0.8333, 0.3333, 0.0691], ["C", 0.0, 0.6667, 0.0691], ["C", 0.0, 0.1667, 0.0691], ["Si", 0.1667, 0.5, 0.1108], ["Si", 0.3333, 0.8333, 0.1108], ["Si", 0.1667, 1.0, 0.1108], ["Si", 0.3333, 0.3333, 0.1108], ["Si", 0.5, 0.6667, 0.1108], ["Si", 0.5, 0.1667, 0.1108], ["Si", 0.6667, 0.5, 0.1108], ["Si", 0.8333, 0.8333, 0.1108], ["Si", 0.6667, 1.0, 0.1108], ["Si", 0.8333, 0.3333, 0.1108], ["Si", 0.0, 0.6667, 0.1108], ["Si", 0.0, 0.1667, 0.1108], ["C", 0.1667, 0.6667, 0.1247], ["C", 0.3333, 0.0, 0.1247], ["C", 0.1667, 0.1667, 0.1247], ["C", 0.3333, 0.5, 0.1247], ["C", 0.5, 0.8333, 0.1247], ["C", 0.5, 0.3333, 0.1247], ["C", 0.6667, 0.6667, 0.1247], ["C", 0.8333, 0.0, 0.1247], ["C", 0.6667, 0.1667, 0.1247], ["C", 0.8333, 0.5, 0.1247], ["C", 0.0, 0.8333, 0.1247], ["C", 0.0, 0.3333, 0.1247], ["Si", 0.1667, 0.6667, 0.1662], ["Si", 0.3333, 0.0, 0.1662], ["Si", 0.1667, 0.1667, 0.1662], ["Si", 0.3333, 0.5, 0.1662], ["Si", 0.5, 0.8333, 0.1662], ["Si", 0.5, 0.3333, 0.1662], ["Si", 0.6667, 0.6667, 0.1662], ["Si", 0.8333, 0.0, 0.1662], ["Si", 0.6667, 0.1667, 0.1662], ["Si", 0.8333, 0.5, 0.1662], ["Si", 0.0, 0.8333, 0.1662], ["Si", 0.0, 0.3333, 0.1662], ["C", 1.0, 0.5, 0.18], ["C", 0.1667, 0.8333, 0.18], ["C", 0.0, 0.0, 0.18], ["C", 0.1667, 0.3333, 0.18], ["C", 0.3333, 0.6667, 0.18], ["C", 0.3333, 0.1667, 0.18], ["C", 0.5, 0.5, 0.18], ["C", 0.6667, 0.8333, 0.18], ["C", 0.5, 1.0, 0.18], ["C", 0.6667, 0.3333, 0.18], ["C", 0.8333, 0.6667, 0.18], ["C", 0.8333, 0.1667, 0.18], ["Si", 1.0, 0.5, 0.2216], ["Si", 0.1667, 0.8333, 0.2216], ["Si", 0.0, 0.0, 0.2216], ["Si", 0.1667, 0.3333, 0.2216], ["Si", 0.3333, 0.6667, 0.2216], ["Si", 0.3333, 0.1667, 0.2216], ["Si", 0.5, 0.5, 0.2216], ["Si", 0.6667, 0.8333, 0.2216], ["Si", 0.5, 1.0, 0.2216], ["Si", 0.6667, 0.3333, 0.2216], ["Si", 0.8333, 0.6667, 0.2216], ["Si", 0.8333, 0.1667, 0.2216], ["C", 0.1667, 0.6667, 0.2355], ["C", 0.3333, 0.0, 0.2355], ["C", 0.1667, 0.1667, 0.2355], ["C", 0.3333, 0.5, 0.2355], ["C", 0.5, 0.8333, 0.2355], ["C", 0.5, 0.3333, 0.2355], ["C", 0.6667, 0.6667, 0.2355], ["C", 0.8333, 0.0, 0.2355], ["C", 0.6667, 0.1667, 0.2355], ["C", 0.8333, 0.5, 0.2355], ["C", 0.0, 0.8333, 0.2355], ["C", 0.0, 0.3333, 0.2355], ["H", 0.1667, 0.6667, 0.2591], ["H", 0.3333, 0.0, 0.2591], ["H", 0.1667, 0.1667, 0.2591], ["H", 0.3333, 0.5, 0.2591], ["H", 0.5, 0.8333, 0.2591], ["H", 0.5, 0.3333, 0.2591], ["H", 0.6667, 0.6667, 0.2591], ["H", 0.8333, 0.0, 0.2591], ["H", 0.6667, 0.1667, 0.2591], ["H", 0.8333, 0.5, 0.2591], ["H", 0.0, 0.8333, 0.2591], ["H", 0.0, 0.3333, 0.2591], ["N", 0.9842, 0.0273, 0.7943], ["O", 0.1834, 0.8361, 0.9634], ["O", 0.837, 0.3474, 0.9158], ["O", 0.8732, 0.5745, 0.7581], ["Nb", 0.9833, 0.1578, 0.6609], ["Nb", 0.6323, 0.0375, 0.7688], ["O", 0.642, 0.4198, 0.8116], ["Nb", 0.3246, 0.7011, 0.7313], ["O", 0.226, 0.7931, 0.7115], ["O", 0.7339, 0.2529, 0.7521], ["N", 0.1866, 0.5421, 0.9124], ["Nb", 0.0396, 0.7182, 0.7299], ["O", 0.3148, 0.6605, 0.9624], ["O", 0.8952, 0.0277, 0.6934], ["N", 0.6568, 0.9531, 0.8062], ["O", 0.6542, 0.8227, 0.6385], ["O", 0.5819, 0.9556, 0.6907], ["O", 0.1297, 0.8299, 0.7685], ["O", 0.1245, 0.591, 0.7476], ["O", 0.3332, 0.1782, 0.6387], ["Nb", 0.7376, 0.4171, 0.7303], ["Sn", 0.2242, 0.3437, 0.7265], ["O", 0.0092, 0.1892, 0.9095], ["O", 0.832, 0.6436, 0.6403], ["O", 0.1816, 0.3443, 0.8012], ["O", 0.6451, 0.2073, 0.8508], ["Sn", 0.8751, 0.2114, 0.7219], ["N", 0.8583, 0.0624, 0.8548], ["O", 0.3024, 0.341, 0.9129], ["O", 0.5239, 0.1824, 0.9171], ["Nb", 0.3254, 0.5059, 0.9333], ["O", 0.3631, 0.6776, 0.6389], ["O", 0.9683, 0.8495, 0.722], ["Nb", 0.1801, 0.7198, 0.9304], ["O", 0.8169, 0.6605, 0.9644], ["N", 0.8244, 0.1523, 0.642], ["N", 0.6698, 0.0363, 0.9049], ["N", 0.7669, 0.0996, 0.8041], ["O", 0.4968, 0.6514, 0.9146], ["Nb", 0.6681, 0.1514, 0.9376], ["O", 0.5069, 0.0078, 0.6363], ["Sn", 0.2067, 0.9885, 0.6718], ["O", 0.128, 0.7562, 0.8532], ["N", 0.4977, 0.5092, 0.6436], ["O", 0.0063, 0.0126, 0.6385], ["O", 0.3174, 0.1648, 0.9631], ["O", 0.4982, 0.5264, 0.9632], ["O", 0.315, 0.5267, 0.7502], ["O", 0.2359, 0.2021, 0.7547], ["O", 0.7172, 0.7235, 0.8124], ["O", 0.022, 0.0279, 0.9628], ["Nb", 0.8131, 0.496, 0.9375], ["O", 0.2899, 0.8741, 0.9015], ["O", 0.797, 0.8447, 0.9087], ["Nb", 0.1141, 0.77, 0.8069], ["O", 0.3758, 0.641, 0.697], ["O", 0.1468, 0.3086, 0.6384], ["Nb", 0.4828, 0.3323, 0.6688], ["N", 0.6981, 0.5448, 0.9144], ["Nb", 0.5115, 0.6781, 0.6637], ["Nb", 0.6166, 0.1113, 0.6709], ["O", 0.519, 0.0128, 0.9643], ["Nb", 0.8421, 0.4885, 0.6633], ["O", 0.8226, 0.1671, 0.964], ["Nb", 0.7345, 0.5925, 0.7864], ["Nb", 0.1659, 0.933, 0.8649], ["O", 0.6092, 0.4407, 0.7551], ["O", 0.3416, 0.3277, 0.6945], ["Nb", 0.1823, 0.1672, 0.7938], ["O", 0.1804, 0.9688, 0.8198], ["N", 0.1856, 0.335, 0.9617], ["Nb", 0.1103, 0.4606, 0.7842], ["O", 0.662, 0.7349, 0.6952], ["O", 0.4589, 0.8529, 0.7546], ["O", 0.6342, 0.4379, 0.6957], ["O", 0.0072, 0.6647, 0.9148], ["O", 0.2028, 0.6499, 0.8025], ["N", 0.7589, 0.0112, 0.7424], ["O", 0.3765, 0.0674, 0.857], ["Sn", 0.0095, 0.3719, 0.8942], ["O", 0.1241, 0.0288, 0.8998], ["Sn", 0.8487, 0.2455, 0.8421], ["Nb", 0.7913, 0.856, 0.7235], ["O", 0.0672, 0.2997, 0.6959], ["Nb", 0.5152, 0.2253, 0.8223], ["Sn", 0.4994, 0.0411, 0.887], ["O", 0.5079, 0.1155, 0.7912], ["Nb", 0.1799, 0.1787, 0.9388], ["O", 0.7302, 0.7287, 0.7556], ["O", 0.9179, 0.659, 0.809], ["O", 0.9711, 0.9052, 0.8555], ["O", 0.9471, 0.388, 0.8063], ["O", 0.3491, 0.2434, 0.8202], ["O", 0.0382, 0.3105, 0.7515], ["Nb", 0.8301, 0.9351, 0.8203], ["O", 0.0063, 0.5388, 0.9633], ["N", 0.9837, 0.4894, 0.6412], ["N", 0.6528, 0.3337, 0.6422], ["N", 0.7707, 0.2844, 0.6945], ["Nb", 0.9253, 0.0068, 0.889], ["N", 0.6855, 0.3449, 0.9629], ["O", 0.4597, 0.1443, 0.6838], ["Nb", 0.6686, 0.6828, 0.9335], ["N", 0.9114, 0.5682, 0.7042], ["O", 0.6789, 0.8252, 0.9644], ["O", 0.1792, 0.8466, 0.6393]]}, "structure_after_r2scan": {"lattice_angstrom": [[9.228, 5.328, 0.0], [-9.228, 5.328, 0.0], [0.0, 0.0, 45.441]], "sites_fractional": [["Si", 0.9978, 0.4964, 0.604], ["Si", 0.168, 0.8333, 0.604], ["Si", 0.9989, 0.9977, 0.6023], ["Si", 0.163, 0.3295, 0.6024], ["Si", 0.3342, 0.6666, 0.6031], ["Si", 0.3312, 0.1657, 0.6023], ["Si", 0.4984, 0.499, 0.604], ["Si", 0.6644, 0.8309, 0.6023], ["Si", 0.499, 0.999, 0.6013], ["Si", 0.6633, 0.3311, 0.604], ["Si", 0.8325, 0.6615, 0.6045], ["Si", 0.8298, 0.1642, 0.6035], ["C", 0.1663, 0.6652, 0.5905], ["C", 0.3321, 0.9998, 0.5889], ["C", 0.165, 0.1643, 0.5886], ["C", 0.3314, 0.4979, 0.59], ["C", 0.4991, 0.8319, 0.5885], ["C", 0.4982, 0.3332, 0.5897], ["C", 0.6664, 0.6644, 0.5901], ["C", 0.8316, 0.9978, 0.5895], ["C", 0.6662, 0.1669, 0.5891], ["C", 0.8313, 0.4971, 0.5894], ["C", 0.9985, 0.8303, 0.5904], ["C", 0.9975, 0.3307, 0.5893], ["Si", 0.1665, 0.6663, 0.5483], ["Si", 0.3328, 0.9999, 0.5476], ["Si", 0.1664, 0.1661, 0.5474], ["Si", 0.333, 0.4995, 0.5479], ["Si", 0.4997, 0.8328, 0.5474], ["Si", 0.5, 0.3337, 0.5479], ["Si", 0.6667, 0.6658, 0.5481], ["Si", 0.8329, 0.9996, 0.5477], ["Si", 0.6673, 0.1675, 0.5477], ["Si", 0.8327, 0.4993, 0.548], ["Si", 0.9994, 0.8324, 0.5482], ["Si", 0.9991, 0.3329, 0.5478], ["C", 0.1667, 0.5, 0.5339], ["C", 0.3333, 0.8333, 0.5339], ["C", 0.1667, 1.0, 0.5339], ["C", 0.3333, 0.3333, 0.5339], ["C", 0.5, 0.6667, 0.5339], ["C", 0.5, 0.1667, 0.5339], ["C", 0.6667, 0.5, 0.5339], ["C", 0.8333, 0.8333, 0.5339], ["C", 0.6667, 1.0, 0.5339], ["C", 0.8333, 0.3333, 0.5339], ["C", 0.0, 0.6667, 0.5339], ["C", 0.0, 0.1667, 0.5339], ["Si", 0.1667, 0.5, 0.4923], ["Si", 0.3333, 0.8333, 0.4923], ["Si", 0.1667, 1.0, 0.4923], ["Si", 0.3333, 0.3333, 0.4923], ["Si", 0.5, 0.6667, 0.4923], ["Si", 0.5, 0.1667, 0.4923], ["Si", 0.6667, 0.5, 0.4923], ["Si", 0.8333, 0.8333, 0.4923], ["Si", 0.6667, 1.0, 0.4923], ["Si", 0.8333, 0.3333, 0.4923], ["Si", 0.0, 0.6667, 0.4923], ["Si", 0.0, 0.1667, 0.4923], ["C", 0.1667, 0.6667, 0.4784], ["C", 0.3333, 0.0, 0.4784], ["C", 0.1667, 0.1667, 0.4784], ["C", 0.3333, 0.5, 0.4784], ["C", 0.5, 0.8333, 0.4784], ["C", 0.5, 0.3333, 0.4784], ["C", 0.6667, 0.6667, 0.4784], ["C", 0.8333, 0.0, 0.4784], ["C", 0.6667, 0.1667, 0.4784], ["C", 0.8333, 0.5, 0.4784], ["C", 0.0, 0.8333, 0.4784], ["C", 0.0, 0.3333, 0.4784], ["Si", 0.1667, 0.6667, 0.4368], ["Si", 0.3333, 0.0, 0.4368], ["Si", 0.1667, 0.1667, 0.4368], ["Si", 0.3333, 0.5, 0.4368], ["Si", 0.5, 0.8333, 0.4368], ["Si", 0.5, 0.3333, 0.4368], ["Si", 0.6667, 0.6667, 0.4368], ["Si", 0.8333, 0.0, 0.4368], ["Si", 0.6667, 0.1667, 0.4368], ["Si", 0.8333, 0.5, 0.4368], ["Si", 0.0, 0.8333, 0.4368], ["Si", 0.0, 0.3333, 0.4368], ["C", 1.0, 0.5, 0.4231], ["C", 0.1667, 0.8333, 0.4231], ["C", 0.0, 0.0, 0.4231], ["C", 0.1667, 0.3333, 0.4231], ["C", 0.3333, 0.6667, 0.4231], ["C", 0.3333, 0.1667, 0.4231], ["C", 0.5, 0.5, 0.4231], ["C", 0.6667, 0.8333, 0.4231], ["C", 0.5, 1.0, 0.4231], ["C", 0.6667, 0.3333, 0.4231], ["C", 0.8333, 0.6667, 0.4231], ["C", 0.8333, 0.1667, 0.4231], ["Si", 1.0, 0.5, 0.3814], ["Si", 0.1667, 0.8333, 0.3814], ["Si", 0.0, 0.0, 0.3814], ["Si", 0.1667, 0.3333, 0.3814], ["Si", 0.3333, 0.6667, 0.3814], ["Si", 0.3333, 0.1667, 0.3814], ["Si", 0.5, 0.5, 0.3814], ["Si", 0.6667, 0.8333, 0.3814], ["Si", 0.5, 1.0, 0.3814], ["Si", 0.6667, 0.3333, 0.3814], ["Si", 0.8333, 0.6667, 0.3814], ["Si", 0.8333, 0.1667, 0.3814], ["C", 0.1667, 0.6667, 0.3676], ["C", 0.3333, 0.0, 0.3676], ["C", 0.1667, 0.1667, 0.3676], ["C", 0.3333, 0.5, 0.3676], ["C", 0.5, 0.8333, 0.3676], ["C", 0.5, 0.3333, 0.3676], ["C", 0.6667, 0.6667, 0.3676], ["C", 0.8333, 0.0, 0.3676], ["C", 0.6667, 0.1667, 0.3676], ["C", 0.8333, 0.5, 0.3676], ["C", 0.0, 0.8333, 0.3676], ["C", 0.0, 0.3333, 0.3676], ["H", 0.1667, 0.6667, 0.344], ["H", 0.3333, 0.0, 0.344], ["H", 0.1667, 0.1667, 0.344], ["H", 0.3333, 0.5, 0.344], ["H", 0.5, 0.8333, 0.344], ["H", 0.5, 0.3333, 0.344], ["H", 0.6667, 0.6667, 0.344], ["H", 0.8333, 0.0, 0.344], ["H", 0.6667, 0.1667, 0.344], ["H", 0.8333, 0.5, 0.344], ["H", 0.0, 0.8333, 0.344], ["H", 0.0, 0.3333, 0.344], ["Si", 0.0018, 0.5074, 0.9991], ["Si", 0.1701, 0.835, 0.0], ["Si", 0.0015, 0.0037, 0.9991], ["Si", 0.168, 0.3339, 0.0002], ["Si", 0.3306, 0.6668, 0.9993], ["Si", 0.3333, 0.1671, 0.0001], ["Si", 0.4993, 0.5037, 1.0], ["Si", 0.6687, 0.8332, 0.9999], ["Si", 0.5042, 0.0022, 0.0001], ["Si", 0.6693, 0.3339, 0.0002], ["Si", 0.8306, 0.666, 0.0009], ["Si", 0.8338, 0.1684, 0.0001], ["C", 0.168, 0.6691, 0.0141], ["C", 0.3358, 0.0021, 0.0133], ["C", 0.1674, 0.1674, 0.0143], ["C", 0.3328, 0.502, 0.0137], ["C", 0.4997, 0.8326, 0.0129], ["C", 0.5002, 0.3352, 0.0126], ["C", 0.6661, 0.6667, 0.0147], ["C", 0.8351, 0.0018, 0.0134], ["C", 0.668, 0.1678, 0.0147], ["C", 0.8346, 0.5021, 0.0143], ["C", 0.001, 0.8352, 0.0123], ["C", 0.0014, 0.3375, 0.0125], ["Si", 0.1668, 0.6669, 0.0554], ["Si", 0.3338, 0.0003, 0.0552], ["Si", 0.1665, 0.1666, 0.0555], ["Si", 0.3332, 0.5004, 0.0553], ["Si", 0.4997, 0.8328, 0.0549], ["Si", 0.4999, 0.3337, 0.055], ["Si", 0.6662, 0.6663, 0.0556], ["Si", 0.8337, 0.0002, 0.0551], ["Si", 0.6669, 0.1668, 0.0556], ["Si", 0.8336, 0.5001, 0.0555], ["Si", 0.0001, 0.8337, 0.0549], ["Si", 0.0002, 0.3343, 0.0548], ["C", 0.1667, 0.5, 0.0691], ["C", 0.3333, 0.8333, 0.0691], ["C", 0.1667, 1.0, 0.0691], ["C", 0.3333, 0.3333, 0.0691], ["C", 0.5, 0.6667, 0.0691], ["C", 0.5, 0.1667, 0.0691], ["C", 0.6667, 0.5, 0.0691], ["C", 0.8333, 0.8333, 0.0691], ["C", 0.6667, 1.0, 0.0691], ["C", 0.8333, 0.3333, 0.0691], ["C", 0.0, 0.6667, 0.0691], ["C", 0.0, 0.1667, 0.0691], ["Si", 0.1667, 0.5, 0.1108], ["Si", 0.3333, 0.8333, 0.1108], ["Si", 0.1667, 1.0, 0.1108], ["Si", 0.3333, 0.3333, 0.1108], ["Si", 0.5, 0.6667, 0.1108], ["Si", 0.5, 0.1667, 0.1108], ["Si", 0.6667, 0.5, 0.1108], ["Si", 0.8333, 0.8333, 0.1108], ["Si", 0.6667, 1.0, 0.1108], ["Si", 0.8333, 0.3333, 0.1108], ["Si", 0.0, 0.6667, 0.1108], ["Si", 0.0, 0.1667, 0.1108], ["C", 0.1667, 0.6667, 0.1247], ["C", 0.3333, 0.0, 0.1247], ["C", 0.1667, 0.1667, 0.1247], ["C", 0.3333, 0.5, 0.1247], ["C", 0.5, 0.8333, 0.1247], ["C", 0.5, 0.3333, 0.1247], ["C", 0.6667, 0.6667, 0.1247], ["C", 0.8333, 0.0, 0.1247], ["C", 0.6667, 0.1667, 0.1247], ["C", 0.8333, 0.5, 0.1247], ["C", 0.0, 0.8333, 0.1247], ["C", 0.0, 0.3333, 0.1247], ["Si", 0.1667, 0.6667, 0.1662], ["Si", 0.3333, 0.0, 0.1662], ["Si", 0.1667, 0.1667, 0.1662], ["Si", 0.3333, 0.5, 0.1662], ["Si", 0.5, 0.8333, 0.1662], ["Si", 0.5, 0.3333, 0.1662], ["Si", 0.6667, 0.6667, 0.1662], ["Si", 0.8333, 0.0, 0.1662], ["Si", 0.6667, 0.1667, 0.1662], ["Si", 0.8333, 0.5, 0.1662], ["Si", 0.0, 0.8333, 0.1662], ["Si", 0.0, 0.3333, 0.1662], ["C", 1.0, 0.5, 0.18], ["C", 0.1667, 0.8333, 0.18], ["C", 0.0, 0.0, 0.18], ["C", 0.1667, 0.3333, 0.18], ["C", 0.3333, 0.6667, 0.18], ["C", 0.3333, 0.1667, 0.18], ["C", 0.5, 0.5, 0.18], ["C", 0.6667, 0.8333, 0.18], ["C", 0.5, 1.0, 0.18], ["C", 0.6667, 0.3333, 0.18], ["C", 0.8333, 0.6667, 0.18], ["C", 0.8333, 0.1667, 0.18], ["Si", 1.0, 0.5, 0.2216], ["Si", 0.1667, 0.8333, 0.2216], ["Si", 0.0, 0.0, 0.2216], ["Si", 0.1667, 0.3333, 0.2216], ["Si", 0.3333, 0.6667, 0.2216], ["Si", 0.3333, 0.1667, 0.2216], ["Si", 0.5, 0.5, 0.2216], ["Si", 0.6667, 0.8333, 0.2216], ["Si", 0.5, 1.0, 0.2216], ["Si", 0.6667, 0.3333, 0.2216], ["Si", 0.8333, 0.6667, 0.2216], ["Si", 0.8333, 0.1667, 0.2216], ["C", 0.1667, 0.6667, 0.2355], ["C", 0.3333, 0.0, 0.2355], ["C", 0.1667, 0.1667, 0.2355], ["C", 0.3333, 0.5, 0.2355], ["C", 0.5, 0.8333, 0.2355], ["C", 0.5, 0.3333, 0.2355], ["C", 0.6667, 0.6667, 0.2355], ["C", 0.8333, 0.0, 0.2355], ["C", 0.6667, 0.1667, 0.2355], ["C", 0.8333, 0.5, 0.2355], ["C", 0.0, 0.8333, 0.2355], ["C", 0.0, 0.3333, 0.2355], ["H", 0.1667, 0.6667, 0.2591], ["H", 0.3333, 0.0, 0.2591], ["H", 0.1667, 0.1667, 0.2591], ["H", 0.3333, 0.5, 0.2591], ["H", 0.5, 0.8333, 0.2591], ["H", 0.5, 0.3333, 0.2591], ["H", 0.6667, 0.6667, 0.2591], ["H", 0.8333, 0.0, 0.2591], ["H", 0.6667, 0.1667, 0.2591], ["H", 0.8333, 0.5, 0.2591], ["H", 0.0, 0.8333, 0.2591], ["H", 0.0, 0.3333, 0.2591], ["N", 0.9696, 0.984, 0.7983], ["O", 0.1835, 0.8318, 0.9639], ["O", 0.8375, 0.346, 0.9152], ["O", 0.8575, 0.5553, 0.7596], ["Nb", 0.9876, 0.16, 0.6602], ["Nb", 0.6146, 0.025, 0.7638], ["O", 0.6304, 0.3947, 0.8107], ["Nb", 0.3105, 0.6783, 0.732], ["O", 0.2135, 0.7734, 0.7132], ["O", 0.6994, 0.231, 0.7506], ["N", 0.1782, 0.5335, 0.9126], ["Nb", 0.0307, 0.7061, 0.7321], ["O", 0.3092, 0.6521, 0.9626], ["O", 0.8987, 0.0364, 0.6962], ["N", 0.6961, 0.957, 0.8005], ["O", 0.6511, 0.8171, 0.6387], ["O", 0.5885, 0.9672, 0.6929], ["O", 0.1231, 0.8104, 0.7708], ["O", 0.1082, 0.5672, 0.7485], ["O", 0.3317, 0.1744, 0.6389], ["Nb", 0.7281, 0.4077, 0.7291], ["Sn", 0.2123, 0.322, 0.7273], ["O", 0.0053, 0.1815, 0.9084], ["O", 0.8289, 0.6406, 0.6406], ["O", 0.1466, 0.3087, 0.8029], ["O", 0.6399, 0.1876, 0.8501], ["Sn", 0.8702, 0.1972, 0.7193], ["N", 0.8394, 0.024, 0.8521], ["O", 0.2982, 0.3356, 0.9127], ["O", 0.5297, 0.1741, 0.9161], ["Nb", 0.321, 0.4993, 0.9333], ["O", 0.36, 0.6713, 0.6392], ["O", 0.9689, 0.8446, 0.7235], ["Nb", 0.1714, 0.7084, 0.9323], ["O", 0.812, 0.6526, 0.9646], ["N", 0.8271, 0.1528, 0.6424], ["N", 0.683, 0.0328, 0.9049], ["N", 0.7239, 0.0806, 0.8038], ["O", 0.492, 0.6468, 0.9153], ["Nb", 0.6713, 0.1471, 0.9382], ["O", 0.5061, 0.0027, 0.6368], ["Sn", 0.2073, 0.9827, 0.6714], ["O", 0.1054, 0.7259, 0.855], ["N", 0.4945, 0.5027, 0.6436], ["O", 0.0046, 0.0117, 0.6389], ["O", 0.3172, 0.1605, 0.9634], ["O", 0.4935, 0.5201, 0.9637], ["O", 0.3, 0.503, 0.7514], ["O", 0.2126, 0.1768, 0.7561], ["O", 0.6694, 0.6854, 0.8118], ["O", 0.0206, 0.0246, 0.9628], ["Nb", 0.809, 0.4911, 0.9376], ["O", 0.2833, 0.8657, 0.901], ["O", 0.7981, 0.8359, 0.9112], ["Nb", 0.0949, 0.7502, 0.8096], ["O", 0.3784, 0.6368, 0.6982], ["O", 0.146, 0.3088, 0.6383], ["Nb", 0.4769, 0.3274, 0.6679], ["N", 0.689, 0.5344, 0.9149], ["Nb", 0.5078, 0.6721, 0.6629], ["Nb", 0.6162, 0.1127, 0.6701], ["O", 0.5212, 0.011, 0.9644], ["Nb", 0.8407, 0.4866, 0.6629], ["O", 0.8253, 0.167, 0.9643], ["Nb", 0.7082, 0.5678, 0.7855], ["Nb", 0.1655, 0.9073, 0.8692], ["O", 0.5931, 0.431, 0.7542], ["O", 0.3367, 0.3152, 0.6957], ["Nb", 0.1633, 0.1427, 0.7955], ["O", 0.1723, 0.9457, 0.8242], ["N", 0.184, 0.3294, 0.9621], ["Nb", 0.0886, 0.4369, 0.7842], ["O", 0.6626, 0.7322, 0.695], ["O", 0.4417, 0.8342, 0.7548], ["O", 0.6268, 0.4311, 0.6956], ["O", 0.0035, 0.666, 0.9156], ["O", 0.1726, 0.6183, 0.8046], ["N", 0.7513, 0.0016, 0.7431], ["O", 0.3737, 0.0482, 0.8582], ["Sn", 0.0066, 0.3641, 0.894], ["O", 0.1139, 0.0171, 0.8985], ["Sn", 0.8404, 0.2159, 0.842], ["Nb", 0.7897, 0.8465, 0.7236], ["O", 0.07, 0.3044, 0.6957], ["Nb", 0.4984, 0.2013, 0.8229], ["Sn", 0.5092, 0.0319, 0.8865], ["O", 0.4808, 0.0834, 0.7932], ["Nb", 0.1797, 0.1743, 0.9399], ["O", 0.7242, 0.7214, 0.7554], ["O", 0.896, 0.6715, 0.8098], ["O", 0.9473, 0.8634, 0.8593], ["O", 0.9219, 0.3604, 0.8052], ["O", 0.3328, 0.2219, 0.8203], ["O", 0.0202, 0.2841, 0.7514], ["Nb", 0.8342, 0.87, 0.826], ["O", 0.0058, 0.5366, 0.9633], ["N", 0.9818, 0.4871, 0.6416], ["N", 0.6511, 0.3301, 0.6425], ["N", 0.7718, 0.286, 0.6949], ["Nb", 0.9112, 0.9935, 0.8898], ["N", 0.6858, 0.3382, 0.9629], ["O", 0.4577, 0.1392, 0.6837], ["Nb", 0.6611, 0.6721, 0.9353], ["N", 0.9023, 0.5631, 0.7053], ["O", 0.6757, 0.8202, 0.9647], ["O", 0.1782, 0.8417, 0.6395]]}, "definitions": "The barrier for holes is the channel's valence edge less the insulator's, and that for electrons is the insulator's conduction edge less the channel's. By our own rule, the glass's valence edge passes over one filled level for every 20 anions, which in oxides usually puts it 0.2 to 0.7 eV under the highest, and with nitrogen can put it further. Its conduction edge passes over up to as many empty levels that are spread over fewer than ten atoms.", "run_times": ["r²SCAN and HSE06 on the channel's crystal (8 atoms): 8 s on 16 vCPUs (Intel Xeon).", "melt, quench and vibrations of the glass with PET-MAD, 6 runs (102 atoms): 1,849 to 1,999 s each on 4 vCPUs (AMD EPYC).", "r²SCAN relaxation of the glass in the DFT code, 6 runs (102 atoms): 326 to 977 s each on 16 vCPUs (Intel Xeon).", "levels of the glass in the DFT code, once with HSE06 and twice with dielectric-dependent PBE0, 6 runs (102 atoms): 432 to 887 s each on 16 vCPUs (Intel Xeon).", "melt and quench of the insulator on the channel with PET-MAD, 10 runs (274 atoms): 1,316 to 1,963 s each on 16 vCPUs (AMD EPYC).", "r²SCAN relaxation of the stack in the DFT code, 10 runs (370 atoms): 217 to 728 s each on 16 vCPUs (Intel Xeon)."]}